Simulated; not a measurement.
{"formula": "Rb2PtPo2", "space_group": "Immm", "property": "spin–orbit splittings at the band edges", "method": {"name": "r²SCAN with spin–orbit coupling", "program": "dft", "known_error": "In our tests on 11 semiconductors with no atom heavier than tellurium, r²SCAN's split-off energies were typically 5% under the measured ones (in Carrier and Wei, arXiv:cond-mat/0403409), while its gaps are usually too narrow, and its spin splittings have had only one test against measurement (Sakano et al., arXiv:1205.3005)."}, "notes": ["The bands, and so the gap, were made self-consistent with spin–orbit coupling, with no atom moved.", "The crystal has an inversion, which with time reversal keeps every level twofold, so no band's spins are split.", "Coordinates of k are in the reciprocal axes of the conventional cell.", "The remaining notes are on the crystal's structure and ground state.", "Nearly all the compounds of Po from which the hull is built are copies of like elements' compounds, so a missing competing phase is likelier than usual.", "The ground state's two gaps alone don't show whether spin–orbit coupling has inverted the bands.", "Without spin–orbit coupling, the gap in r²SCAN+rVV10 of a compound of Pb, Bi or Po can be far wider than the real one, as it is in PbTe and Bi₂Te₃.", "With spin–orbit coupling a gap in r²SCAN+rVV10 is usually too narrow, unless the bands are inverted, so it needn't be nearer the real one than the gap without."], "caution": "Some of these results are doubtful; see the notes after them.", "structure": {"cell": {"a": 4.091, "b": 8.19, "c": 10.916}, "sites": [["Rb", "4i", 0, 0, 0.2906], ["Pt", "2b", 0, 0.5, 0.5], ["Po", "4g", 0, 0.2231, 0]], "relaxed_in": "r²SCAN+rVV10", "starting_structure": "a guess, made by putting other elements into another crystal's structure, with its cell estimated from like compounds, by learned potentials and a fit to DFT's volumes"}, "values": {"r²SCAN_gap_without_the_coupling_eV": 0.83, "r²SCAN_gap_with_the_coupling_eV": 0.26, "valence_top_at": "Γ", "conduction_bottom_at": "near k = (0.27, 0.49, 0)", "valence_spin_splitting_meV": 0, "valence_spin_splitting_coefficient_α_eV_Å": 0, "conduction_spin_splitting_meV": 0, "conduction_spin_splitting_coefficient_α_eV_Å": 0}, "ground_state": {"method": "r²SCAN+rVV10", "program": "dft", "energy_above_hull_meV_per_atom": 0, "magnetic_order": "none"}, "notes_on_the_results": {"notes": ["In so narrow a gap the coupling may have inverted the bands, which this calculation doesn't check.", "Without the coupling, neither edge is a threefold level that lies clear of the other bands, so no split-off energy is given."]}, "run_times": {"this_property": ["r²SCAN single point, 2 runs (5 atoms): 8 s (72 k-points) and 14 s (288 k-points) on 4 vCPUs (Intel Xeon).", "r²SCAN single point with band energies, 3 runs (5 atoms, 135 k-points): from 5 s (bands at 27 k-points) to 27 s (bands at 115 k-points) on 4 vCPUs, summing to 45 s.", "r²SCAN+SOC single point with band energies (5 atoms, 80 k-points, with a search for the band edges over many further k-points): 91 s on 16 vCPUs (Intel Xeon).", "Together these used 29 vCPU-minutes."]}}